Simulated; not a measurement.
{"formula": "ScBC", "space_group": "Immm", "property": "optical response and colour of a metal", "method": {"name": "r²SCAN", "program": "dft", "known_error": "In our tests on 21 metals, its reflectance near 633 nm missed the measured one by 4 percentage points in the median, but by 19 to 28 in copper, TiN and AuAl₂, and in an earlier test by 38 in VN."}, "notes": ["The spectrum is that of independent particles, without local fields or spin–orbit coupling. The free electrons' damping isn't calculated, but taken as 0.1 eV. The transitions between bands are smeared by 0.1 eV, and their lifetimes, which would smooth peaks and dips, are left out.", "A reflectance is a flat surface's at normal incidence, and the colour is that of its mirror reflection in daylight. They and ε are means over polarisations. The film is free-standing and has that mean ε, and the sunlight is AM1.5G. The sphere is far smaller than the wavelength, and a value for a range is a mean over photon energy.", "The lowest plasmon is taken as the first energy at which ε₁ rises through zero with an ε₂ under 2, or under 5 if that zero is sharp. The strongest peak of energy loss can lie far higher. Over 8 eV ε₁ often grazes zero, so the plasmon can be many eV wide, and another zero could have counted. Its energy hasn't been tested against measurement."], "caution": "The crystal's structure or ground state is in some doubt; see the notes after the results.", "values": {"unscreened_plasma_energy_of_free_electrons_eV": 3.89, "least_unscreened_plasma_energy_over_polarisations_eV": 3.53, "polarisation_of_plasmon_and_onset": "along b", "lowest_plasmon_eV": 21.95, "interband_onset_eV": null, "reflectance_percent": {"450 nm": 52, "550 nm": 53, "633 nm": 55, "650 nm": 56}, "permittivity_at_633_nm": {"ε1": -2.2, "ε2": 19}, "interband_ε2": {"0.5 eV": 56, "0.75 eV": 40, "1 eV": 30, "1.25 eV": 30, "1.5 eV": 24, "2 eV": 18, "3 eV": 12, "5 eV": 5.3}, "plasmonic_quality_−ε1/ε2_at_633_nm": 0.12, "colour_CIELAB": {"L*": 78, "a*": 1, "b*": 1, "C*": 2}, "sunlight_absorbed_by_an_opaque_piece_percent": 42, "daylight_through_a_10_nm_film_percent": 26, "width_of_hyperbolic_range_eV": 0.0, "absorption_of_a_small_sphere_in_water_um2_per_um3": {"400 to 700 nm": 18, "700 to 1350 nm": 5.4}, "mean_interband_ε2_from_800_to_2500_nm": 34}, "structure": {"cell": {"a": 2.91, "b": 5.058, "c": 7.344}, "sites": [["Sc", "4i", 0, 0, 0.252], ["B", "4g", 0, 0.3238, 0], ["C", "4h", 0, 0.3432, 0.5]], "relaxed_in": "r²SCAN", "starting_structure": "a calculated one from the Alexandria database"}, "ground_state": {"method": "r²SCAN", "program": "dft", "energy_above_hull_meV_per_atom": 123, "magnetic_order": "none"}, "notes_on_the_results": {"notes": ["The free electrons' plasma energy is 3.89 eV (3.8 along a, 4.3 along b and 3.5 along c). The plasmon is given for light polarised along b, where the crystal conducts best. That polarisation's ε₁ first rises through zero at 4.02 eV, but with an ε₂ of 4.5 that is too damped to count as a plasmon. With such a loss a zero counts only if its width is under a fifth of its energy, and this one's width is 1.91 eV. The lowest zero that is sharp, or has little loss, is the plasmon at 21.95 eV.", "For light polarised along b, the ε₂ of the transitions between bands is already over 1 at 0.3 eV, the lowest energy that is looked at, so no onset is given. A clear window, in which it stays under 1 just above the plasmon, is looked for only where the plasmon lies under 5 eV.", "At 633 nm, depending on the polarisation, it reflects 54% along a, 57% along b and 55% along c, a contrast of 4 points by the unrounded values.", "Between 0.5 and 5 eV, a small sphere of it in water absorbs with its most prominent peak at 3.96 eV, where its cross-section for each volume is 63 μm² per μm³ and ε is −1.4 + 5.1i for the polarisation that absorbs most. The sphere's plasmon needs ε₁ near −3.5 and a small ε₂.", "From 0.73 eV to 1.43 eV, ε₁ is negative for one polarisation and positive for another, and that is the widest of several such stretches. But to count as hyperbolic it has to be larger in size than ε₂ in both, and no such range is 0.05 eV wide. Within that stretch it comes nearest at 0.97 eV, where ε is −13 + 32i along a, −14 + 35i along b and 12 + 29i along c.", "The remaining notes are on the crystal's structure and ground state.", "Another structure of this formula, one from the Materials Project in space group P6_3/mmc, lies 78 meV per atom below the crystal."]}, "run_times": {"this_property": ["r²SCAN single point with independent-particle optics (6 atoms, 1,152 k-points, 49 bands, k·p interpolation between the k-points): 52 s on 4 vCPUs (Intel Xeon)."]}}